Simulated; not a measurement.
{"formula": "ScZr3Sn2C2", "space_group": "P3m1", "property": "relaxed structure and formation energy", "method": {"name": "r²SCAN", "program": "dft", "known_error": "On alloys and other crystals with few anions or none in our tests, it missed measured formation enthalpies by 0.05 eV per atom and volumes by 1.5% on average. Its competing phases and elements may have used any of our builds. Put on one zero, their energies agreed within 0.13 meV per atom in nine of ten, but about one magnetic run in fifty ended in another state."}, "notes": ["A learned potential took the relaxation's first steps, and DFT finished it. No distortion of lower symmetry was looked for, except any that an order of spins or orbitals brings, so the crystal may be unstable against one.", "The values with spin–orbit coupling rest on a further run, with no atom moved. All the others leave it out.", "The hull is built from a list of measured and predicted phases of these elements, in the same method. Most of those were relaxed by a learned potential and then loosely by DFT, which in a few left the potential's cell as it was.", "In our tests the cohesive energies of 22 transition metals missed by 0.4 eV per atom on average, and a compound carries its elements' errors in proportion.", "The states at the Fermi level are averaged over about 0.1 eV.", "A label such as Zr1 counts that element's sites, in the structure's order.", "Our list of phases has no other structure of this formula, so none was compared.", "r²SCAN puts grey tin, the reference for Sn, about 0.1 eV per atom too far below white tin, the metal (against the real difference in Mehl et al., arXiv:2010.07168). So a metal's formation energy can be about 0.1 eV too high for each Sn atom, as our fit to measured intermetallics also finds, with a wide scatter. That changes its energy above the hull only where elemental Sn is a competing phase."], "values": {"formation_energy_eV_per_atom": -0.864, "energy_above_hull_meV_per_atom": 24, "cohesive_energy_eV_per_atom": 6.22, "band_gap_eV": 0.0, "states_at_fermi_level_per_eV_per_atom": 0.36, "unenhanced_sommerfeld_coefficient_mJ_per_K2_per_mol_of_atoms": 0.84, "density_g_per_cm3": 6.65, "volume_Å3_per_atom": 18.11, "magnetic_order": "none", "formation_energy_with_spin_orbit_eV_per_atom": -0.864, "band_gap_with_spin_orbit_eV": 0.0, "states_at_fermi_level_with_spin_orbit_per_eV_per_atom": 0.36, "dimensions_of_bonding": 3, "is_polar": true, "nearest_neighbours_Å": {"Zr–C": 2.3, "Sc–C": 2.31, "Zr–Sn": 3.1}, "neighbours": {"Sc": "3 C at 2.31 Å, 3 Zr at 3.13 Å, 3 Sn at 3.13 Å and 6 Sc at 3.38 Å", "Zr1 and Zr2": "3 C at 2.31 Å, 3 Sn at 3.11 to 3.12 Å and 9 Zr at 3.16 to 3.38 Å", "Zr3": "3 C at 2.30 Å, 3 Sn at 3.10 Å, 3 Sc at 3.13 Å and 6 Zr at 3.38 Å", "Sn1": "6 Zr (3 at 3.10 and 3 at 3.11 Å) and 6 Sn at 3.38 Å [anticuboctahedron]", "Sn2": "3 Zr at 3.12 Å, 3 Sc at 3.13 Å and 6 Sn at 3.38 Å [anticuboctahedron]", "C1": "6 Zr at 2.31 Å [CZr₆ octahedron, angles 86 to 94°]", "C2": "3 Zr at 2.30 Å and 3 Sc at 2.31 Å [CZr₃Sc₃ octahedron, angles 86 to 95°]"}, "lowest_mixture_of_other_formulas": [{"formula": "Zr3SnC2", "space_group": "P6_3/mmc", "share_of_atoms": 0.75, "formation_energy_eV_per_atom": -0.951, "structure_is_by_analogy": true}, {"formula": "ScSn", "space_group": "I4_1/amd", "share_of_atoms": 0.25, "formation_energy_eV_per_atom": -0.695, "structure_is_by_analogy": true}], "energy_above_that_mixture_meV_per_atom": 24}, "structure": {"cell": {"a": 3.377, "c": 14.667}, "sites": [["Sc", "1a", 0, 0, 0], ["Zr", "1a", 0, 0, 0.3337], ["Zr", "1b", "1/3", "2/3", 0.5029], ["Zr", "1b", "1/3", "2/3", 0.833], ["Sn", "1a", 0, 0, 0.6684], ["Sn", "1b", "1/3", "2/3", 0.1674], ["C", "1c", "2/3", "1/3", 0.418], ["C", "1c", "2/3", "1/3", 0.9161]], "relaxed_in": "r²SCAN", "before_relaxation": {"source": "a calculated one from the Open Quantum Materials Database", "space_group": "P3m1", "cell": {"a": 3.381, "c": 14.758}, "sites": [["Sc", "1a", 0, 0, 0], ["Zr", "1a", 0, 0, 0.333], ["Zr", "1b", "1/3", "2/3", 0.5017], ["Zr", "1b", "1/3", "2/3", 0.8333], ["Sn", "1a", 0, 0, 0.6679], ["Sn", "1b", "1/3", "2/3", 0.1671], ["C", "1c", "2/3", "1/3", 0.4171], ["C", "1c", "2/3", "1/3", 0.9167]]}}, "notes_on_the_results": {"notes": ["Through its 3 C, Sc shares edges with 3 Zr, and corners with 6 Sc (Sc–C–Sc 94°) and 3 Zr. Through their 3 C, Zr1 and Zr2 each share edges with 3 Zr, and corners with 9 Zr (Zr–C–Zr 94 to 180°). Through its 3 C, Zr3 shares edges with 3 Sc, and corners with 3 Sc and 6 Zr (Zr–C–Zr 95°). That count leaves out Sn.", "The formation energy is relative to hcp Sc (ferromagnetic in r²SCAN, unlike the real metal; the moments lower that metal by about 40 meV per Sc atom), ω-Zr (lower in r²SCAN than its usual form), grey Sn and graphite.", "No lower state came from starting with parallel spins."]}, "run_times": {"relaxation_and_ground_state": ["The learned potential PET-MAD, first guess at the structure, which DFT may not use (8 atoms): 12 s on 4 vCPUs (AMD EPYC).", "r²SCAN single point, 5 runs (8 atoms): from 10 s (324 k-points, light settings) to 22 s (900 k-points) on 4 vCPUs (AMD EPYC), summing to 77 s.", "r²SCAN relaxation (8 atoms, 288 k-points, 5 steps): 21 s on 4 vCPUs (AMD EPYC).", "r²SCAN single point with band energies (8 atoms, 432 k-points, bands at 211 k-points): 10 s on 16 vCPUs (AMD EPYC).", "r²SCAN single point with density of states (8 atoms, 162 k-points, 1,296-point k-mesh for the density of states): 21 s on 4 vCPUs (AMD EPYC).", "r²SCAN+SOC single point with density of states (8 atoms, 162 k-points, 1,296-point k-mesh for the density of states): 21 s on 16 vCPUs (AMD EPYC).", "Together these used 17 vCPU-minutes."]}}